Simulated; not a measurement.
{"formula": "YTi2Al4", "space_group": "I4/mmm", "property": "surface energy and work function", "of": {"face": "(1 1 0)", "terminations": ["YAl2, with Al at 1.89 Å beneath it as cut", "Al, with 2 Ti at 0.53 Å beneath it as cut"]}, "method": {"name": "r²SCAN on a slab", "program": "dft", "known_error": "In our r²SCAN tests on four faces of Fe and Ni, work functions were 0.25 to 1.0 eV too low, and Fe's mean surface energy matched measurement; other magnets' are untested."}, "notes": ["The slab was started in the crystal's magnetic order, and no other was tried at the face.", "The surface stress is rough: in our test on one face of a metal, it went from 0.8 to 1.9 N/m with the mesh and the thickness.", "The moments are sizes, for each element's outermost atoms, however deep those lie. Each is within a sphere whose radius is about 0.4 of its atom's shortest bond, so a change in that bond at the face changes the value by that alone.", "The slab's two sides differ, so its energy and stress are their means, and any pair of numbers is in the order of the terminations.", "The slab is bare and stoichiometric. A learned potential (PET-OMat) chose its cut and starting positions, from which r²SCAN relaxed it, with its middle held. A reconstruction may have been missed, and no other thickness was tried.", "The remaining notes are on the crystal's structure and ground state.", "r²SCAN can give a metal moments that are too large, or that the real one lacks, and can choose the wrong order."], "values": {"mean_surface_energy_J_per_m2": 1.62, "work_function_eV": [3.92, 4.51], "mean_tensile_surface_stress_averaged_over_directions_N_per_m": 1.8, "outer_atoms_move_out_from_slab_middle_A": [{"Al": -0.01, "Y": -0.01}, {"Al": 0.07}], "moment_within_spheres_of_topmost_atoms_μB": [{"Ti": 0.65}, {"Ti": 0.83}], "their_moment_within_spheres_in_the_crystal_μB": [{"Ti": 0.67}, {"Ti": 0.67}]}, "structure": {"cell": {"a": 6.859, "c": 5.471}, "sites": [["Y", "2a", 0, 0, 0], ["Ti", "4d", 0, 0.5, 0.25], ["Al", "8h", 0.3051, 0.3051, 0]], "relaxed_in": "r²SCAN", "starting_structure": "a calculated one, made by putting other elements into a structure from the Materials Project or the Crystallography Open Database and relaxing it with the learned potential PET-OMat", "slab": {"atoms": 42, "thickness_A": 14.5, "surface_cell": {"a": 5.47, "b": 9.7, "gamma": 90.0}}}, "ground_state": {"method": "r²SCAN", "program": "dft", "energy_above_hull_meV_per_atom": 26, "magnetic_order": "antiferromagnetic"}, "notes_on_the_results": {"notes": ["The cut breaks 15.1 Ti–Al (2.83 Å), 11.3 Y–Al (2.96 to 3.33 Å) and 7.5 Al–Al (2.67 Å) bonds per nm², for the two new faces together."]}, "run_times": {"this_property": ["The learned potential PET-OMat, first guess at the structure, which DFT may not use (14 atoms): 9 s on 4 vCPUs (AMD EPYC).", "The learned potential PET-OMat, screening and relaxations of candidate slabs, 5 runs: from 62 s (at most 96 atoms, 1 face) to 3.4 min (at most 96 atoms, 11 faces) on 16 vCPUs (AMD EPYC), summing to 8.8 min.", "r²SCAN relaxation in a fixed cell, 4 runs (spin-polarised, cell with vacuum): from 50 s (28 atoms, 42 k-points, 5 steps) to 3.7 min (42 atoms, 30 k-points, 5 steps) on 16 vCPUs, summing to 10 min.", "r²SCAN single point, 7 runs (spin-polarised): from 41 s (14 atoms, 800 k-points) to 7.5 min (28 atoms, 80 k-points, cell with vacuum) on 16 vCPUs (Intel Xeon), summing to 22 min.", "Together these used 11 vCPU-hours.", "These runs were for 4 cuts of its faces together."]}}